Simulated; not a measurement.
{"material": "amorphous SiO₂/largely crystalline HfO₂ with an oxide layer of 50% Dy and 50% Ra, at 3.6×10¹⁴ cations/cm²", "family": "thinner and thicker dipole layers between amorphous silica and largely crystalline hafnia", "design": {"dopant": "Ra", "codopant": "Dy", "share": 50, "cations": 4}, "added_cations_1e14_per_cm2": {"Dy": 1.81, "Ra": 1.81}, "method": "Learned potentials made this structure. NEP89 quenched the two films, and PET-MAD relaxed them, and then, with every mass set to 25 u, melted the middle of the stack at 5000 K, held it at 3200 K for 4.5 ps, cooled it to 1400 K in 9 ps and then to 100 K, and relaxed it. r²SCAN in our DFT code at 500 eV (PAW, Γ point, dipole correction) then relaxed it for up to 12 steps, towards 0.12 eV/Å. Atoms tagged 0 stayed where the potentials put them, and those tagged 2 moved as one body. The undoped stacks' and crystalline oxides' values were calculated beforehand in our DFT code, with the same PAW files. A threshold shift is the vacuum step of a blank, which is the same stack with a layer of HfO₂, less this stack's. The learned potential is poor for open 4f shells, so it melted Y in place of Dy, and only the DFT relaxation tells the two apart. There Dy is trivalent, with its 4f electrons held in the core, so their levels are left out of the gap. The blank's layer has as many cations as this one. What HSE06 adds to the blank is taken from a blank with eight. No cell was tested for whether bonds still join the silica to the hafnia.", "check_against_measurements": "At this dose the method failed its check. With La, Al and Y, mean shifts from the blank were 0.165 V off, where predicting no shift gives 0.166, though the three came out in the measured order. From the stack with no layer, which wasn't the check's zero, they were 0.05 V off. The measured values were interpolated or scaled from other doses, and the other elements and quantities are unchecked at this one. Measured with Dy alone, in other stacks: about −0.25 V from a 1 nm cap, of which an unknown share reached the interface (Van Elshocht et al., Journal of Vacuum Science and Technology B 27, 209, 2009). No measured shift was compared for Ra.", "limits": "There is no silicon channel, gate metal or fixed charge, and the layer was put at the interface by hand. The potentials have no explicit long-range electrostatics. PET-MAD's energies favour large dipoles more than r²SCAN's do, so it probably exaggerates differences between layers. The slab's free faces can set its gap. The melt's height is fixed by an assumed volume for each oxide, which the added thickness mostly repeats.", "note": "This is one small glass. Its step scatters from glass to glass by 0.6 to 1.2 V, depending on the layer, so only the mean of many is a prediction. A state's shares are as our DFT code divides it among the atoms, and another division would give other shares.", "caution": "Some of these results are doubtful; see the notes after them.", "zero_of_the_shifts": "The blank only adds HfO₂ to HfO₂, which should shift nothing, yet its vacuum step lies 0.21 ± 0.05 V from that of the stack with no layer, for an unknown cause. So the zero of these shifts is unsure by about that much, and those from the blank were mostly more negative than the measured ones.", "threshold_shift_of_all_cells_V": {"mean": -0.518, "standard_error": 0.079, "cells": 128, "mean_from_the_stack_with_no_layer": -0.305}, "r2SCAN": {"vacuum_step_hafnia_less_silica_eV": -0.225, "slab_gap_eV": 4.39, "highest_filled_state_shares": {"O": 0.95, "Si": 0.0, "Hf": 0.05, "Ra": 0.0, "Dy": 0.0}, "lowest_empty_state_shares": {"O": 0.65, "Si": 0.16, "Hf": 0.1, "Ra": 0.02, "Dy": 0.07}, "threshold_shift_V": -1.317, "largest_force_left_eV_per_angstrom": 0.113, "dopants": {"Dy": {"effective_coordination_number": 4.65, "oxygen_bond_angstrom": 2.212, "share_of_its_oxygens_on_Si": 0.33, "share_of_its_oxygens_on_Hf": 0.67}, "Ra": {"effective_coordination_number": 6.08, "oxygen_bond_angstrom": 2.799, "share_of_its_oxygens_on_Si": 0.36, "share_of_its_oxygens_on_Hf": 0.86}}, "Si_O_Si_bridges": 41, "oxygens_on_one_Si": 13, "O_O_bonds": 0}, "structure_from_the_learned_potentials": {"cell_angstrom": [10.5, 10.5, 28.0], "elements": "O Si Si Si O O O Si O O O O O O O Si O O Si Si O O Si O O Si O O Si O Si O Si O Si O O O Si O O O O O Si Si O O O Si O O O O Si O O Si O O O O O Si O Si O Si Si Si O O O O O Hf O Hf O O Hf Hf Hf Hf Hf O O O Hf O O O O Hf O Hf O O O O O O O O O O O O O Hf O Hf Hf O Hf Hf O O O O Hf Hf O O O Hf O O Hf O Hf Hf Hf O O O Hf O O O O Hf O O O O Ra Dy Ra O Dy O O", "tags": "111010100110101011000100100011101000011111101111011010101000010100111010111121111111212121222221221212221222122122211111211122211122221122122121111111111", "positions_angstrom": [[5.503, 1.285, 13.167], [5.84, 9.787, 9.93], [3.333, 9.998, 11.028], [6.634, 8.382, 7.388], [4.874, 7.747, 19.252], [3.826, 2.789, 8.703], [5.72, 0.896, 9.752], [9.465, 2.589, 8.156], [0.504, 2.255, 7.692], [0.347, 8.037, 12.914], [0.694, 0.79, 12.529], [0.215, 10.23, 7.65], [3.73, 9.777, 12.532], [9.564, 5.928, 5.969], [4.288, 9.232, 9.965], [0.152, 10.073, 6.014], [10.15, 4.814, 10.231], [7.679, 4.282, 10.92], [8.408, 1.641, 5.719], [4.251, 2.934, 7.164], [5.741, 6.997, 7.39], [6.988, 3.38, 13.346], [5.97, 5.375, 7.311], [7.142, 5.053, 6.247], [8.279, 6.492, 9.65], [5.689, 0.572, 5.981], [8.088, 7.968, 6.845], [10.138, 7.206, 8.279], [9.168, 3.646, 10.85], [1.781, 9.294, 11.04], [7.077, 5.494, 10.067], [8.391, 1.663, 7.354], [4.513, 2.012, 10.028], [6.766, 9.087, 8.83], [2.854, 0.858, 6.027], [1.548, 0.157, 5.355], [4.211, 0.313, 5.311], [0.905, 0.844, 9.849], [9.9, 6.345, 9.642], [8.975, 9.653, 13.817], [5.089, 3.009, 11.177], [6.442, 9.249, 11.383], [2.635, 6.824, 12.132], [4.683, 4.481, 6.864], [0.515, 0.02, 11.157], [6.796, 7.696, 11.943], [6.18, 6.489, 11.027], [9.226, 2.44, 9.757], [3.076, 2.492, 6.102], [5.039, 6.836, 17.891], [0.465, 7.13, 10.545], [6.43, 4.784, 8.747], [3.313, 1.067, 10.643], [9.149, 4.119, 7.76], [9.412, 8.749, 12.581], [2.651, 0.53, 7.637], [6.186, 7.795, 13.412], [9.586, 7.378, 6.746], [9.504, 0.503, 5.321], [8.792, 3.213, 5.32], [6.974, 1.133, 5.131], [4.489, 3.901, 13.614], [6.045, 9.573, 6.476], [5.489, 2.88, 12.809], [5.433, 1.809, 7.018], [8.686, 4.574, 6.266], [9.667, 9.646, 11.196], [8.548, 3.227, 13.787], [1.377, 7.655, 11.73], [1.196, 0.878, 8.271], [9.422, 3.071, 12.347], [10.424, 8.464, 5.848], [8.418, 2.543, 19.127], [3.658, 5.932, 17.756], [10.188, 2.965, 17.228], [5.332, 9.709, 13.607], [10.157, 1.339, 21.054], [3.068, 4.142, 18.768], [7.313, 0.193, 17.477], [3.974, 8.132, 14.477], [6.876, 4.049, 18.753], [10.194, 4.299, 18.774], [10.252, 9.216, 18.618], [6.475, 9.318, 18.614], [6.657, 5.118, 22.443], [0.013, 8.04, 17.061], [4.909, 9.07, 22.807], [4.904, 3.236, 19.039], [4.909, 7.702, 21.337], [1.433, 2.767, 19.232], [3.153, 3.867, 20.857], [6.657, 6.586, 21.048], [10.161, 3.867, 20.86], [10.157, 5.116, 22.446], [3.155, 1.338, 21.052], [8.471, 1.744, 17.16], [4.904, 3.82, 22.808], [1.41, 9.066, 22.809], [2.974, 8.314, 17.218], [10.156, 6.586, 21.052], [10.065, 0.35, 17.197], [1.409, 3.82, 22.82], [1.406, 1.009, 22.869], [8.407, 1.013, 22.868], [1.32, 0.096, 19.025], [8.404, 6.264, 22.866], [6.664, 3.865, 20.86], [4.908, 1.011, 22.861], [4.825, 10.398, 15.324], [4.908, 2.452, 21.336], [6.665, 9.115, 20.854], [1.288, 1.56, 17.519], [1.407, 7.701, 21.334], [1.406, 6.263, 22.867], [8.408, 7.703, 21.335], [0.016, 0.546, 14.401], [9.212, 4.499, 14.527], [1.134, 1.904, 15.324], [8.383, 8.458, 19.049], [1.416, 8.014, 19.206], [10.157, 10.363, 22.44], [3.068, 9.598, 18.82], [1.438, 5.384, 19.001], [5.856, 8.028, 17.071], [3.159, 6.587, 21.052], [6.66, 10.366, 22.439], [10.159, 9.116, 20.853], [1.258, 9.67, 14.921], [3.042, 9.444, 15.618], [6.124, 5.648, 17.817], [1.406, 2.454, 21.343], [8.409, 2.456, 21.341], [3.156, 10.363, 22.439], [8.412, 3.821, 22.818], [10.458, 5.451, 17.015], [2.926, 0.442, 17.101], [3.156, 5.115, 22.444], [6.661, 1.337, 21.049], [2.513, 3.331, 17.034], [4.909, 6.263, 22.869], [8.411, 9.07, 22.81], [1.544, 6.727, 17.411], [3.156, 9.115, 20.852], [4.863, 10.421, 18.935], [8.814, 1.912, 14.79], [8.488, 5.235, 18.926], [8.304, 6.718, 16.083], [0.728, 4.098, 15.499], [4.804, 2.345, 16.046], [2.078, 5.886, 15.404], [3.622, 6.107, 13.906], [7.117, 3.203, 16.924], [8.396, 7.565, 12.143]]}, "structure_after_r2SCAN": {"cell_angstrom": [10.5, 10.5, 28.0], "elements": "O Si Si Si O O O Si O O O O O O O Si O O Si Si O O Si O O Si O O Si O Si O Si O Si O O O Si O O O O O Si Si O O O Si O O O O Si O O Si O O O O O Si O Si O Si Si Si O O O O O Hf O Hf O O Hf Hf Hf Hf Hf O O O Hf O O O O Hf O Hf O O O O O O O O O O O O O Hf O Hf Hf O Hf Hf O O O O Hf Hf O O O Hf O O Hf O Hf Hf Hf O O O Hf O O O O Hf O O O O Ra Dy Ra O Dy O O", "tags": "111010100110101011000100100011101000011111101111011010101000010100111010111121111111212121222221221212221222122122211111211122211122221122122121111111111", "positions_angstrom": [[5.53, 1.38, 13.111], [5.833, 9.819, 9.917], [3.343, 10.046, 11.043], [6.634, 8.382, 7.388], [4.751, 8.064, 19.2], [3.826, 2.789, 8.703], [5.72, 0.929, 9.733], [9.465, 2.589, 8.156], [0.504, 2.255, 7.692], [0.305, 8.138, 12.9], [0.649, 0.896, 12.532], [0.215, 10.23, 7.65], [3.777, 9.843, 12.532], [9.564, 5.928, 5.969], [4.276, 9.277, 9.954], [0.152, 10.073, 6.014], [10.152, 4.858, 10.244], [7.679, 4.312, 10.893], [8.408, 1.641, 5.719], [4.251, 2.934, 7.164], [5.741, 6.997, 7.39], [6.946, 3.523, 13.307], [5.97, 5.375, 7.311], [7.142, 5.053, 6.247], [8.276, 6.51, 9.621], [5.689, 0.572, 5.981], [8.088, 7.968, 6.845], [10.138, 7.206, 8.279], [9.167, 3.682, 10.852], [1.782, 9.372, 11.076], [7.072, 5.526, 10.06], [8.391, 1.663, 7.354], [4.52, 2.047, 10.042], [6.766, 9.087, 8.83], [2.854, 0.858, 6.027], [1.548, 0.157, 5.355], [4.211, 0.313, 5.311], [0.928, 0.877, 9.842], [9.898, 6.386, 9.665], [8.906, 9.784, 13.757], [5.084, 3.085, 11.146], [6.441, 9.304, 11.362], [2.618, 6.937, 12.158], [4.683, 4.481, 6.864], [0.512, 0.107, 11.178], [6.786, 7.754, 11.929], [6.182, 6.544, 10.996], [9.243, 2.47, 9.758], [3.076, 2.492, 6.102], [4.926, 7.144, 17.852], [0.469, 7.192, 10.542], [6.43, 4.784, 8.747], [3.319, 1.114, 10.656], [9.149, 4.119, 7.76], [9.377, 8.859, 12.55], [2.651, 0.53, 7.637], [6.169, 7.844, 13.392], [9.586, 7.378, 6.746], [9.504, 0.503, 5.321], [8.792, 3.213, 5.32], [6.974, 1.133, 5.131], [4.45, 3.994, 13.58], [6.045, 9.573, 6.476], [5.465, 2.981, 12.793], [5.433, 1.809, 7.018], [8.686, 4.574, 6.266], [9.666, 9.732, 11.16], [8.491, 3.378, 13.767], [1.352, 7.747, 11.742], [1.196, 0.878, 8.271], [9.388, 3.125, 12.352], [10.424, 8.464, 5.848], [8.331, 2.859, 19.06], [3.556, 6.214, 17.742], [10.105, 3.22, 17.149], [5.379, 9.823, 13.623], [10.047, 1.681, 20.994], [2.961, 4.416, 18.702], [7.164, 0.537, 17.425], [3.988, 8.275, 14.506], [6.764, 4.328, 18.673], [10.096, 4.568, 18.694], [10.15, 9.508, 18.536], [6.365, 9.633, 18.556], [6.547, 5.46, 22.382], [-0.074, 8.298, 17.025], [4.798, 9.412, 22.746], [4.8, 3.528, 18.978], [4.798, 8.044, 21.276], [1.328, 3.057, 19.167], [3.042, 4.209, 20.796], [6.546, 6.927, 20.988], [10.05, 4.209, 20.799], [10.046, 5.458, 22.385], [3.044, 1.68, 20.991], [8.372, 2.043, 17.066], [4.794, 4.162, 22.747], [1.299, 9.408, 22.748], [2.898, 8.562, 17.171], [10.046, 6.928, 20.992], [9.962, 0.595, 17.06], [1.298, 4.161, 22.759], [1.296, 1.351, 22.809], [8.296, 1.355, 22.808], [1.207, 0.396, 18.942], [8.293, 6.606, 22.806], [6.554, 4.207, 20.799], [4.798, 1.353, 22.801], [4.787, 10.57, 15.271], [4.797, 2.794, 21.275], [6.554, 9.457, 20.793], [1.202, 1.833, 17.431], [1.296, 8.043, 21.273], [1.295, 6.605, 22.806], [8.297, 8.045, 21.274], [-0.071, 0.704, 14.428], [9.163, 4.663, 14.457], [1.029, 2.13, 15.241], [8.275, 8.784, 18.973], [1.319, 8.321, 19.146], [10.046, 10.705, 22.379], [2.958, 9.884, 18.754], [1.333, 5.67, 18.957], [5.754, 8.325, 17.032], [3.048, 6.929, 20.992], [6.549, 10.708, 22.378], [10.049, 9.457, 20.792], [1.216, 9.844, 14.846], [3.006, 9.642, 15.556], [6.008, 5.954, 17.799], [1.296, 2.796, 21.282], [8.298, 2.798, 21.28], [3.046, 10.704, 22.378], [8.302, 4.163, 22.757], [10.421, 5.688, 16.929], [2.817, 0.675, 16.997], [3.045, 5.457, 22.383], [6.55, 1.679, 20.988], [2.419, 3.581, 16.973], [4.798, 6.605, 22.809], [8.3, 9.411, 22.749], [1.448, 6.988, 17.364], [3.046, 9.456, 20.791], [4.743, 10.71, 18.892], [8.701, 2.076, 14.794], [8.396, 5.523, 18.781], [8.18, 6.91, 16.206], [0.667, 4.351, 15.413], [4.724, 2.497, 16.041], [2.058, 6.106, 15.352], [3.638, 6.258, 13.923], [7.028, 3.505, 16.85], [8.39, 7.656, 12.086]]}, "notes_on_the_results": {"known_limit": "Where our DFT code holds a lanthanide's 4f shell in the core, it uses pslibrary's PAW files with an added f projector. That projector was set by agreement with VASP, so a repeat in VASP isn't wholly independent. "}, "run_times": ["melt and quench of 2 cells with the learned potential PET-MAD, 64 runs (153 atoms): 2,595 to 5,361 s each on 4 vCPUs (AMD EPYC, Intel Xeon).", "r²SCAN relaxation in our DFT code, 128 runs (153 atoms): 208 to 2,687 s each on 16 vCPUs (AMD EPYC, Intel Xeon).", "HSE06 single point in our DFT code, 4 runs (153 atoms): 413 to 945 s each on 16 vCPUs (AMD EPYC, Intel Xeon)."]}